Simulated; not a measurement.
{"formula": "BaCoAgP", "space_group": "P4/nmm", "property": "orbital make-up of the electronic states", "method": {"name": "r²SCAN, with Löwdin's projections of the states", "program": "our DFT code", "known_error": "In our tests on 61 crystals, our DFT code and VASP agreed within 0.05 eV on a centre and 1 point on a share nine times in ten, but another choice of orbitals often changes a share by 10 to 60% of itself, and typically moves a centre by 0.1 eV, or by 0.3 for an early metal's d and 0.7 for a metal's p."}, "notes": ["Our DFT code projects the states on free atoms' orbitals, made orthogonal by Löwdin's method, and our own script averages over energy, so counts and shares are approximate.", "A shell's centre is the mean energy of the middle 80% of its filled states, over all its element's atoms, and its marks are the means around their 10% and 90% points. Its count includes its share of the bonds, so a formally empty shell has one too.", "Energies are from the Fermi level, and states are counted down to −12 eV, or −17 for Ba 5p and P 3p. A shell may have gaps between its marks, so its centre is a mean and needn't be a level. Weight in a distant band can pull a mark far out, and the centre too.", "Densities of states are of both spins, and are converged to about 5%, except beside narrow peaks and in dips. Those at the Fermi level are averaged over about 0.1 eV, so beside a steep edge they take in its tail.", "The rest of the states lies in shells that aren't named, such as most elements' outer s, or in no orbital, as between the atoms. Most metals' empty p shells aren't projected on, so their neighbours' counts and shares take in part of that weight.", "The empty d shell of Ba is projected on for the shares, and not for the counts.", "The d shell of Ba is wide enough to take in part of the neighbours' states, so its weight at the Fermi level can be too high.", "These states are calculated without spin–orbit coupling, which would split Ba 5p.", "The remaining notes are on the crystal's structure and ground state.", "r²SCAN puts the magnetic metals Cr, Fe and Co too low in energy beside many of their compounds, so one that has been made can seem unstable, most of all where that element is among its competing phases.", "r²SCAN can give a metal moments that are too large, or that the real one lacks, and can choose the wrong order."], "caution": "The crystal's structure or ground state is in some doubt; see the notes after the results.", "values": {"filled_shells": {"Ba 5p": {"electrons_per_atom": 6.0, "centre_eV": -14.07, "lower_mark_eV": -14.6, "upper_mark_eV": -13.2}, "Co 3d": {"electrons_per_atom": 8.0, "centre_eV": -2.19, "lower_mark_eV": -4.5, "upper_mark_eV": -0.7}, "Ag 4d": {"electrons_per_atom": 9.9, "centre_eV": -4.74, "lower_mark_eV": -5.8, "upper_mark_eV": -3.8}, "P 3p": {"electrons_per_atom": 4.1, "centre_eV": -4.17, "lower_mark_eV": -6.0, "upper_mark_eV": -1.7}}, "states_at_the_fermi_level_per_eV_per_atom": 0.55, "mean_states_per_eV_per_atom_in_ranges_from_the_fermi_level": {"−1.5 to 0 eV": 0.7, "−0.3 to 0 eV": 0.6, "0 to 0.3 eV": 0.49, "0 to 1.5 eV": 0.56}, "shares_at_the_fermi_level_percent": {"Co 3d": 30, "Ba 5d": 29, "P 3p": 14, "Ag 4d": 1, "the rest": 26}, "states_at_the_fermi_level_per_eV_per_atom_of_its_element": {"Ba 5d": 0.63, "Co 3d": 0.68, "Ag 4d": 0.028, "P 3p": 0.31}}, "structure": {"origin_choice": 2, "cell": {"a": 3.86, "c": 11.717}, "sites": [["Ba", "2c", 0.25, 0.25, 0.2447], ["Co", "2a", 0.75, 0.25, 0], ["Ag", "2b", 0.75, 0.25, 0.5], ["P", "2c", 0.25, 0.25, 0.9068]], "relaxed_in": "r²SCAN", "starting_structure": "a calculated one from the Alexandria database"}, "ground_state": {"method": "r²SCAN", "program": "our DFT code", "energy_above_hull_meV_per_atom": 67, "magnetic_order": "antiferromagnetic", "kind_of_order_is_decided_in_this_method": false}, "notes_on_the_results": {"notes": ["Within 1.5 eV of the Fermi level the density of states, per eV and atom and averaged over about 0.1 eV, is highest (1.22) at −1.45 eV. It stays above half of that from −2.28 to −0.93 eV, which reaches beyond those 1.5 eV. Within 1.5 eV of the Fermi level it is lowest (0.45) at +0.55 eV.", "The remaining notes are on the crystal's structure and ground state.", "The magnetic order is undecided, since the lowest states are too close to rank with confidence."]}, "run_times": {"this_property": ["Our DFT code, r²SCAN single point with density of states, 2 runs (16 atoms, 243 k-points, 867-point k-mesh for the density of states, spin-polarised): 49 to 50 s each on 16 vCPUs (AMD EPYC).", "Of these, the runs added for the analysis of the shells (methods run: r²SCAN) used 13 vCPU-minutes.", "Of these, the runs added for the analysis of the Fermi level (methods run: r²SCAN) used 13 vCPU-minutes.", "A calculation may also rest on runs that weren't added for it."]}}